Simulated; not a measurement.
{"material": "amorphous SiO₂/largely crystalline HfO₂ with an oxide layer of 50% Nb and 50% Ti", "family": "dipole layers between amorphous silica and largely crystalline hafnia", "design": {"dopant": "Nb", "codopant": "Ti", "share": 50}, "added_cations_1e14_per_cm2": {"Nb": 3.63, "Ti": 3.63}, "method": "Learned potentials made this structure. NEP89 quenched the two films, and PET-MAD relaxed them, and then, with every mass set to 25 u, melted the middle of the stack at 5000 K, held it at 3200 K for 4.5 ps, cooled it to 1400 K in 9 ps and then to 100 K, and relaxed it. r²SCAN at 500 eV (PAW, Γ point, dipole correction) then relaxed it for up to 12 steps, towards 0.12 eV/Å. Atoms tagged 0 stayed where the potentials put them, and those tagged 2 moved as one body. The undoped stacks' and crystalline oxides' values were calculated beforehand in the DFT code, with the same PAW files. A threshold shift is the vacuum step of a blank, which is the same stack with a layer of HfO₂, less this stack's.", "check_against_measurements": "This method missed its check: for six elements, differences between mean shifts were 0.32 V off, where 0.25 was allowed and predicting no change gives 0.44. That supports a large change's direction, and not its size. The other quantities are unchecked. No measured shift was compared for Nb. Measured with Ti alone, in other stacks: about +0.25 V for 1 nm of its oxide (Maeng et al., Applied Physics Letters 96, 082905, 2010).", "limits": "There is no silicon channel, gate metal or fixed charge, and the layer was put at the interface by hand. The potentials have no explicit long-range electrostatics. PET-MAD's energies favour large dipoles more than r²SCAN's do, so it probably exaggerates differences between layers. The slab's free faces can set its gap. The melt's height is fixed by an assumed volume for each oxide, which the added thickness mostly repeats.", "note": "This is one small glass. Its step scatters from glass to glass by 0.6 to 1.2 V, depending on the layer, so only the mean of many is a prediction. A state's shares are as the DFT code divides it among the atoms, and another division would give other shares.", "zero_of_the_shifts": "The blank only adds HfO₂ to HfO₂, which should shift nothing, yet its vacuum step lies 0.26 ± 0.05 V from that of the stack with no layer, for an unknown cause. So the zero of these shifts is unsure by about that much, and those from the blank were mostly more negative than the measured ones. This layer's mean shift is negative from the blank and positive from the stack with no layer, so the calculation doesn't show which way it moves a threshold.", "threshold_shift_of_all_cells_V": {"mean": -0.101, "standard_error": 0.06, "cells": 127, "mean_from_the_stack_with_no_layer": 0.162}, "r2SCAN": {"vacuum_step_hafnia_less_silica_eV": -3.554, "slab_gap_eV": 1.097, "highest_filled_state_shares": {"O": 0.95, "Si": 0.05, "Hf": 0.0, "Nb": 0.0, "Ti": 0.01}, "lowest_empty_state_shares": {"O": 0.22, "Si": 0.0, "Hf": 0.01, "Nb": 0.22, "Ti": 0.55}, "threshold_shift_V": 1.168, "largest_force_left_eV_per_angstrom": 0.07, "dopants": {"Nb": {"effective_coordination_number": 4.38, "oxygen_bond_angstrom": 1.905, "share_of_its_oxygens_on_Si": 0.17, "share_of_its_oxygens_on_Hf": 0.61}, "Ti": {"effective_coordination_number": 4.31, "oxygen_bond_angstrom": 1.862, "share_of_its_oxygens_on_Si": 0.5, "share_of_its_oxygens_on_Hf": 0.31}}, "Si_O_Si_bridges": 41, "oxygens_on_one_Si": 14, "O_O_bonds": 0}, "structure_from_the_learned_potentials": {"cell_angstrom": [10.5, 10.5, 29.0], "elements": "O Si Si Si O O O Si O O O Si Si O Si O Si Si Si O Si O O Si O O O Si Si O O O O O Si O O Si O O Si O O O O Si O O Si O O O O Si O Si O O O Si Si O O Si O O O O O O O O Hf O O Hf O O O O Hf O O Hf Hf O Hf O O O Hf O Hf O O O O O Hf O Hf O O O Hf O O Hf O O Hf Hf O O Hf O O O O Hf Hf O O O O Hf O Hf O O Hf O O O Hf O O O Hf O Hf O O Hf O O Nb O O Nb O O O O Ti Nb Ti O O O Nb O O O O Ti O O O Ti", "tags": "11100011111001000110111001011001110001011000001100101011000001110010000121212211121221122211111221212111221211112122221122111122221211222222112111111111111111111111111111", "positions_angstrom": [[3.655, 3.33, 12.058], [4.486, 4.429, 11.172], [6.768, 6.85, 8.938], [1.159, 3.825, 5.796], [6.919, 7.622, 5.812], [6.469, 1.469, 6.034], [8.713, 4.223, 11.506], [7.492, 4.164, 10.494], [0.487, 9.309, 16.832], [7.156, 0.134, 11.166], [3.978, 9.75, 10.946], [8.874, 3.632, 6.122], [10.361, 4.846, 8.297], [6.058, 4.109, 11.246], [3.841, 4.795, 5.6], [1.033, 4.197, 7.383], [7.846, 0.888, 6.711], [7.111, 1.061, 9.754], [4.099, 0.31, 9.709], [4.77, 3.497, 5.201], [5.727, 6.997, 11.924], [9.955, 1.061, 9.915], [2.24, 8.452, 12.518], [8.081, 8.376, 6.696], [1.217, 0.791, 8.033], [9.524, 1.918, 12.508], [1.856, 8.238, 7.214], [6.512, 10.029, 12.56], [0.474, 10.492, 9.272], [8.982, 2.022, 6.415], [10.392, 9.069, 8.666], [4.396, 6.013, 11.676], [6.293, 7.299, 10.421], [6.507, 6.124, 13.127], [2.26, 1.358, 6.93], [3.602, 4.779, 7.199], [3.718, 9.927, 8.424], [9.984, 2.346, 13.954], [2.317, 4.683, 5.008], [7.671, 2.587, 9.955], [2.619, 2.134, 11.58], [7.567, 8.204, 8.255], [1.594, 2.268, 5.782], [10.159, 4.002, 5.17], [4.715, 6.122, 5.278], [6.066, 3.047, 6.084], [5.634, 0.583, 13.468], [5.521, 1.01, 9.476], [0.318, 7.854, 7.689], [0.245, 6.421, 8.463], [1.42, 9.925, 10.483], [8.157, 9.908, 6.155], [10.334, 4.023, 9.623], [4.162, 3.597, 8.142], [7.707, 9.634, 13.692], [1.834, 7.999, 14.03], [7.372, 3.883, 5.56], [3.384, 2.216, 7.743], [7.768, 0.681, 8.296], [3.17, 9.232, 7.047], [5.41, 7.195, 6.288], [4.024, 4.186, 9.631], [7.427, 5.382, 9.35], [2.508, 9.824, 11.674], [5.585, 6.609, 7.803], [2.811, 0.039, 6.154], [3.142, 1.548, 10.152], [9.612, 7.793, 6.569], [8.996, 4.578, 7.444], [4.389, 8.449, 6.356], [5.712, 3.369, 7.656], [0.826, 1.637, 14.482], [4.18, 0.107, 23.564], [9.522, 1.998, 20.242], [5.652, 0.108, 22.179], [5.601, 5.259, 18.424], [2.887, 8.864, 23.936], [8.172, 7.106, 21.984], [8.724, 1.966, 14.912], [5.168, 0.056, 18.582], [0.47, 5.245, 18.605], [8.175, 3.607, 21.985], [7.839, 1.145, 18.114], [4.18, 3.607, 23.566], [6.764, 5.36, 22.47], [1.854, 1.791, 20.378], [8.335, 3.637, 19.866], [5.647, 7.108, 22.176], [0.081, 1.857, 23.987], [0.08, 8.858, 23.989], [5.793, 1.983, 18.433], [2.09, 0.346, 18.223], [0.474, 1.81, 18.798], [6.931, 1.941, 20.308], [4.277, 5.335, 20.006], [2.926, 0.108, 21.978], [5.328, 8.856, 23.992], [1.834, 8.867, 20.221], [9.432, 3.607, 23.567], [4.348, 8.658, 19.813], [1.513, 5.362, 22.464], [10.42, 1.481, 16.928], [7.33, 8.953, 20.204], [5.521, 3.478, 14.282], [1.517, 1.859, 22.463], [0.396, 7.11, 22.174], [7.046, 9.257, 16.926], [6.767, 1.857, 22.472], [0.103, 5.54, 16.583], [9.624, 3.538, 18.201], [3.297, 0.111, 19.831], [8.103, 7.036, 19.872], [5.652, 3.608, 22.179], [6.932, 5.305, 20.266], [1.516, 8.86, 22.462], [0.401, 0.109, 22.173], [0.078, 5.359, 23.989], [5.325, 5.359, 23.992], [1.737, 5.355, 20.322], [3.158, 3.549, 19.86], [9.43, 7.108, 23.566], [8.178, 0.101, 21.986], [9.461, 5.381, 19.948], [3.509, 1.322, 15.56], [4.483, 3.564, 18.196], [1.611, 0.528, 15.864], [2.924, 3.61, 21.982], [9.435, 0.105, 23.565], [8.138, 5.36, 23.94], [8.141, 1.86, 23.941], [8.44, 2.506, 16.715], [2.884, 5.364, 23.935], [5.755, 8.558, 12.453], [1.622, 7.013, 18.371], [6.765, 8.858, 22.469], [2.92, 7.117, 21.98], [0.399, 3.61, 22.174], [2.888, 1.86, 23.935], [4.177, 7.109, 23.564], [5.328, 1.857, 23.992], [3.062, 7.013, 19.818], [4.312, 1.866, 19.993], [8.138, 8.857, 23.942], [8.284, 0.314, 19.89], [4.246, 6.824, 17.977], [4.315, 8.865, 16.755], [5.49, 8.706, 18.156], [1.788, 9.403, 14.784], [8.568, 7.176, 15.237], [7.384, 8.571, 15.211], [10.114, 10.275, 19.303], [8.042, 4.587, 15.421], [9.602, 7.634, 18.706], [2.562, 0.755, 12.497], [4.308, 7.114, 15.973], [9.879, 5.662, 14.947], [6.428, 4.959, 14.605], [2.991, 7.066, 14.791], [6.212, 1.874, 16.358], [5.412, 5.54, 16.159], [0.579, 8.786, 18.506], [1.648, 3.57, 18.486], [0.54, 6.963, 14.1], [6.708, 7.081, 18.4], [5.744, 7.814, 15.003], [5.115, 1.734, 14.855], [7.072, 3.718, 18.193], [10.275, 4.016, 14.159], [1.192, 2.814, 11.449], [9.943, 2.709, 10.88]]}, "structure_after_r2SCAN": {"cell_angstrom": [10.5, 10.5, 29.0], "elements": "O Si Si Si O O O Si O O O Si Si O Si O Si Si Si O Si O O Si O O O Si Si O O O O O Si O O Si O O Si O O O O Si O O Si O O O O Si O Si O O O Si Si O O Si O O O O O O O O Hf O O Hf O O O O Hf O O Hf Hf O Hf O O O Hf O Hf O O O O O Hf O Hf O O O Hf O O Hf O O Hf Hf O O Hf O O O O Hf Hf O O O O Hf O Hf O O Hf O O O Hf O O O Hf O Hf O O Hf O O Nb O O Nb O O O O Ti Nb Ti O O O Nb O O O O Ti O O O Ti", "tags": "11100011111001000110111001011001110001011000001100101011000001110010000121212211121221122211111221212111221211112122221122111122221211222222112111111111111111111111111111", "positions_angstrom": [[3.607, 3.399, 12.041], [4.479, 4.473, 11.156], [6.762, 6.875, 8.915], [1.159, 3.825, 5.796], [6.919, 7.622, 5.812], [6.469, 1.469, 6.034], [8.7, 4.299, 11.501], [7.482, 4.216, 10.493], [0.276, 9.757, 16.61], [7.095, 0.189, 11.088], [4.044, 9.889, 10.904], [8.874, 3.632, 6.122], [10.361, 4.846, 8.297], [6.046, 4.129, 11.248], [3.841, 4.795, 5.6], [1.033, 4.197, 7.383], [7.846, 0.888, 6.711], [7.078, 1.134, 9.699], [4.086, 0.42, 9.634], [4.77, 3.497, 5.201], [5.69, 7.092, 11.86], [9.95, 1.06, 9.897], [2.356, 8.555, 12.452], [8.081, 8.376, 6.696], [1.217, 0.791, 8.033], [9.283, 1.951, 12.397], [1.856, 8.238, 7.214], [6.459, 10.109, 12.477], [0.472, 10.493, 9.249], [8.982, 2.022, 6.415], [10.392, 9.069, 8.666], [4.39, 6.062, 11.656], [6.261, 7.374, 10.378], [6.529, 6.257, 13.053], [2.26, 1.358, 6.93], [3.602, 4.779, 7.199], [3.718, 9.927, 8.424], [9.862, 2.406, 13.785], [2.317, 4.683, 5.008], [7.682, 2.642, 9.929], [2.581, 2.197, 11.565], [7.567, 8.204, 8.255], [1.594, 2.268, 5.782], [10.159, 4.002, 5.17], [4.715, 6.122, 5.278], [6.066, 3.047, 6.084], [5.638, 0.698, 13.407], [5.488, 1.159, 9.408], [0.318, 7.854, 7.689], [0.245, 6.421, 8.463], [1.446, 9.968, 10.46], [8.157, 9.908, 6.155], [10.353, 4.03, 9.628], [4.162, 3.597, 8.142], [7.726, 9.736, 13.546], [1.963, 8.103, 13.942], [7.372, 3.883, 5.56], [3.384, 2.216, 7.743], [7.768, 0.681, 8.296], [3.17, 9.232, 7.047], [5.41, 7.195, 6.288], [4.024, 4.207, 9.626], [7.419, 5.427, 9.36], [2.572, 9.923, 11.608], [5.585, 6.609, 7.803], [2.811, 0.039, 6.154], [3.086, 1.618, 10.129], [9.612, 7.793, 6.569], [8.996, 4.578, 7.444], [4.389, 8.449, 6.356], [5.712, 3.369, 7.656], [0.694, 1.604, 14.214], [4.199, 0.549, 23.363], [9.536, 2.429, 20.07], [5.671, 0.55, 21.978], [5.626, 5.659, 18.269], [2.906, 9.307, 23.735], [8.191, 7.548, 21.783], [8.649, 2.048, 14.817], [5.163, 0.462, 18.375], [0.503, 5.642, 18.397], [8.194, 4.049, 21.785], [7.862, 1.586, 17.94], [4.199, 4.05, 23.365], [6.783, 5.802, 22.269], [1.872, 2.201, 20.166], [8.349, 4.064, 19.666], [5.666, 7.551, 21.976], [0.1, 2.299, 23.786], [0.099, 9.301, 23.788], [5.8, 2.392, 18.233], [2.07, 0.596, 18.027], [0.484, 2.231, 18.612], [6.945, 2.362, 20.126], [4.274, 5.772, 19.825], [2.946, 0.551, 21.777], [5.347, 9.298, 23.791], [1.837, 9.286, 20.05], [9.451, 4.049, 23.366], [4.347, 9.067, 19.585], [1.532, 5.804, 22.264], [10.521, 1.948, 16.719], [7.326, 9.392, 20.031], [5.508, 3.692, 14.126], [1.536, 2.302, 22.262], [0.415, 7.553, 21.973], [7.143, 9.632, 16.811], [6.786, 2.3, 22.271], [0.212, 5.747, 16.363], [9.665, 3.932, 18.051], [3.321, 0.489, 19.632], [8.108, 7.479, 19.678], [5.671, 4.051, 21.978], [6.947, 5.727, 20.091], [1.535, 9.302, 22.261], [0.42, 0.552, 21.972], [0.098, 5.801, 23.788], [5.344, 5.801, 23.791], [1.737, 5.795, 20.121], [3.184, 3.962, 19.664], [9.449, 7.55, 23.365], [8.197, 0.544, 21.785], [9.459, 5.833, 19.693], [3.479, 1.591, 15.374], [4.495, 3.978, 18.033], [1.605, 0.734, 15.643], [2.944, 4.052, 21.781], [9.454, 0.548, 23.364], [8.157, 5.802, 23.739], [8.16, 2.302, 23.74], [8.504, 2.889, 16.511], [2.904, 5.806, 23.735], [5.694, 8.643, 12.424], [1.607, 7.468, 18.151], [6.784, 9.3, 22.268], [2.939, 7.56, 21.779], [0.418, 4.052, 21.973], [2.907, 2.303, 23.734], [4.196, 7.552, 23.364], [5.348, 2.3, 23.791], [3.064, 7.448, 19.601], [4.312, 2.26, 19.791], [8.157, 9.3, 23.741], [8.306, 0.743, 19.696], [4.264, 7.217, 17.757], [4.443, 9.228, 16.457], [5.543, 9.136, 17.9], [1.892, 9.449, 14.799], [8.745, 7.344, 15.106], [7.631, 8.82, 15.151], [10.137, 10.737, 19.124], [8.097, 4.747, 15.332], [9.597, 8.164, 18.581], [2.607, 0.816, 12.485], [4.469, 7.383, 15.8], [9.971, 5.795, 14.732], [6.463, 5.124, 14.498], [3.169, 7.181, 14.628], [6.149, 2.198, 16.212], [5.482, 5.788, 16.04], [0.595, 9.258, 18.28], [1.686, 3.987, 18.304], [0.695, 7.036, 13.934], [6.72, 7.477, 18.222], [6.022, 8.027, 14.956], [5.104, 1.945, 14.696], [7.081, 4.13, 18.021], [10.257, 4.053, 14.066], [1.112, 2.797, 11.534], [9.902, 2.713, 10.812]]}, "run_times": ["melt and quench of 2 cells with the learned potential PET-MAD, 64 runs (170 atoms): 3,146 to 6,176 s each on 4 vCPUs (AMD EPYC, Intel Xeon).", "r²SCAN relaxation, 128 runs (170 atoms): 121 to 944 s each on 16 vCPUs (AMD EPYC, Intel Xeon).", "HSE06 single point, 4 runs (170 atoms): 525 to 1,645 s each on 16 vCPUs (AMD EPYC, Intel Xeon)."]}